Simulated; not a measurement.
{"formula": "B4C", "space_group": "Cm", "property": "point defect", "of": {"defect": "interstitial H"}, "method": {"name": "HSE06 supercell at one k-point, with the atoms relaxed from where r²SCAN left them after a search in PBEsol, and corrected for its size, with r²SCAN's changes of energy in a larger supercell of 315 atoms", "program": "VASP 6.6.1, with our DFT code for the band gap and the permittivities, and pydefect 0.10.1 for the correction", "known_error": "Hydrogen's levels were 0.09 eV from measured ones on average in eight semiconductors, though in wide gaps it came out deep where a shallow state is also seen; those tests had no larger supercell and no relaxation in the hybrid."}, "notes": ["Charges from +1 to −1 were calculated, in a supercell of 120 atoms whose images lie 10.1 Å apart. There, at one mean-value k-point, away from Γ, VASP relaxed 34 defect structures with PBEsol, and then, with r²SCAN, the best at each charge that the defect held. A relaxation stops, often at its first step in the second functional, once it is predicted to gain under 4 meV more in the first or 8 meV in the second, and that gain is counted. One that runs out of steps may have up to 50 meV left. The size correction (after Kumagai and Oba) uses a static permittivity of 7.3 to 8.2 by axis.", "Only its likeliest places were calculated, so a lower one may have been missed. Only the nearest neighbours are listed, so longer bonds may be left out.", "The remaining notes are on the crystal's structure and ground state.", "The gap in r²SCAN is typically 20 to 30% too narrow, by our tests."], "caution": "Some of these results are doubtful; see the notes after them.", "values": {"host_band_gap_eV": 3.79, "stable_charges": [1, -1], "transition_levels": [{"charges": "+1/-1", "above_valence_band_eV": 2.32, "below_conduction_band_eV": 1.47}]}, "structure": {"cell": {"a": 8.753, "b": 5.594, "c": 5.045, "beta": 118.8}, "sites": [["B", "2a", 0, 0, 0], ["B", "2a", 0.1853, 0, 0.6569], ["B", "2a", 0.3835, 0, 0.6313], ["B", "2a", 0.694, 0, 0.8085], ["B", "4b", 0.0249, 0.1625, 0.324], ["B", "4b", 0.1327, 0.2567, 0.1186], ["B", "4b", 0.251, 0.2543, 0.5142], ["B", "4b", 0.3567, 0.161, 0.3041], ["C", "2a", 0.1965, 0, 0.9945], ["C", "2a", 0.5729, 0, 0.9234], ["C", "2a", 0.8176, 0, 0.701]], "relaxed_in": "r²SCAN", "starting_structure": "a calculated one from the Alexandria database"}, "ground_state": {"method": "r²SCAN", "program": "our DFT code", "energy_above_hull_meV_per_atom": 0, "magnetic_order": "none"}, "notes_on_the_results": {"notes": ["VASP then relaxed the perfect cell and three of the defect's structures in HSE06, on the same lattice. The perfect cell's atoms hardly moved. The valence-band top is the perfect cell's highest level, moved by r²SCAN's step from its k-point to the true top. The gap of 3.79 eV is HSE06's by our DFT code on r²SCAN's structure, less the 0.01 eV by which relaxing narrowed it at the cell's k-point.", "With r²SCAN, VASP also relaxed the states that are stable or nearly so in a larger supercell, of 315 atoms whose images lie 13.3 Å apart, and corrected them likewise. That changed their energies by 0.00 eV at +1, +0.01 eV at 0 and +0.06 eV at −1. HSE06 wasn't run in that cell, and its energies at those charges are given the same changes.", "As the Fermi level rises through the gap, the defect's charge goes from +1 to −1. (+1/−1) lies 2.32 eV above the valence-band top and 1.47 eV below the conduction-band bottom. It takes more than one electron at once (negative U), and there the charge 0 lies 0.69 eV higher.", "Counting from the valence-band top, the study from r²SCAN's energies, in HSE06's gap of 3.80 eV on r²SCAN's structure, has (+1/−1) at 2.35 eV.", "At a charge of +1, it has 2 B at 1.25 Å. At a charge of −1, it has 1 B at 1.16 Å.", "The defect's own relaxation in HSE06 gained 0.01 eV at +1, 0.00 eV at 0 and 0.00 eV at −1.", "From H₂ gas at 1000 K and 1 bar, whatever else that would form, H⁺ costs 0.51 eV with the Fermi level at the valence-band top.", "HSE06 often makes so wide a gap too narrow, by a few tenths of an eV or, in the widest, by over 2 eV, so levels may lie further from one edge or both than is given, and one just inside the true gap may be missed."]}, "run_times": {"this_property": ["Our DFT code, r²SCAN single point (15 atoms, 80 k-points): 5 s on 4 vCPUs (AMD EPYC).", "Our DFT code, HSE06 single point with band energies (15 atoms, 60 k-points, bands at 4 k-points): 23 s on 16 vCPUs (AMD EPYC).", "Our DFT code, r²SCAN single point with band energies (15 atoms, 180 k-points, bands at 4 k-points): 7 s on 4 vCPUs (AMD EPYC).", "Our DFT code, r²SCAN DFPT Γ-point phonons, permittivity and Born charges with their ground state (15 atoms, 80 k-points, 80-point k-mesh for the density and further k-points of its own for the field's response): 17 s on 16 vCPUs (AMD EPYC).", "pydefect, finite-size charge corrections, 38 runs: 2 to 4 s each on 4 vCPUs, summing to 1.7 min.", "Its runs, timed or not, include those on the perfect crystal, and the semilocal search for the defect's structures."]}}